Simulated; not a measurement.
{"formula": "Tl2InSbBr6", "space_group": "R3", "property": "Bader charges", "method": {"name": "r²SCAN+rVV10, with Bader's analysis of the density", "program": "our DFT code", "known_error": "In our tests on over 100 crystals, our DFT code's and VASP's mean charges of an element differed by 0.01 e in the median, and by about 0.3 e at most, in perchlorates, where our DFT code's match a calculation with all the electrons."}, "notes": ["Sites are numbered by element in the order of the structure's list, and are given only where an element's atoms differ by 0.05 e or more.", "A Bader charge is not an oxidation state: in a salt it's usually smaller, and in an alloy it also counts how the atoms share the space.", "Our own script averages the atoms' charges, and gives any maximum of the density on a bond between two like atoms of a non-metal or metalloid to those atoms.", "The values leave out spin–orbit coupling.", "The remaining notes are on the crystal's structure and ground state.", "Without spin–orbit coupling, the gap in r²SCAN+rVV10 of a halide of Tl or Pb is typically about 10% too narrow.", "With spin–orbit coupling a gap in r²SCAN+rVV10 is usually too narrow, so it needn't be nearer the real one than the gap without."], "caution": "The crystal's structure or ground state is in some doubt; see the notes after the results.", "values": {"mean_charges_e": {"Tl": 0.71, "In": 0.75, "Sb": 1.41, "Br": -0.6}, "charges_of_unlike_sites_e": {"Br1": -0.63, "Br2": -0.56}, "mean_basin_volumes_Å3": {"Tl": 34.2, "In": 28.6, "Sb": 21.8, "Br": 37.2}}, "structure": {"cell": {"a": 8.378, "c": 16.872}, "sites": [["Tl", "3a", 0, 0, 0], ["Tl", "3a", 0, 0, 0.4676], ["In", "3a", 0, 0, 0.2454], ["Sb", "3a", 0, 0, 0.7245], ["Br", "9b", -0.01, 0.3923, 0.4716], ["Br", "9b", 0.0876, 0.685, 0.294]], "relaxed_in": "r²SCAN+rVV10", "starting_structure": "a calculated one from the Alexandria database"}, "ground_state": {"method": "r²SCAN+rVV10", "program": "our DFT code", "energy_above_hull_meV_per_atom": 123, "magnetic_order": "none"}, "notes_on_the_results": {"notes": ["The remaining notes are on the crystal's structure and ground state.", "The crystal's relaxation moved far from the starting structure."]}, "run_times": {"this_property": ["Our DFT code, r²SCAN+rVV10 single point with Bader charges (10 atoms, 5×5×5 k-mesh): 52 s on 4 vCPUs (Intel Xeon)."]}}